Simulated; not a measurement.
{"formula": "CuInS2", "space_group": "I-42d", "property": "point defect", "of": {"defect": "S on In's site"}, "method": {"name": "r²SCAN supercell at one k-point, searched from several starting structures in PBEsol, corrected for its size, and set against HSE06's band edges", "program": "VASP 6.6.1, with our DFT code for the band edges and the permittivity, and pydefect 0.10.1 for the correction", "known_error": "This sort of defect wasn't checked systematically, but donors' levels deeper than 0.1 eV were 0.4 eV from measured ones on average, and anion vacancies' 0.6 eV; formation energies were 0.5 eV off for Schottky and Frenkel pairs, nearly all in halides, and a like calculation of neutral oxygen vacancies was 0.8 eV off."}, "notes": ["Charges from +3 to −3 were calculated, in a supercell of 48 atoms whose images lie 10.4 Å apart. There, at one mean-value k-point, away from Γ, VASP relaxed 21 defect structures with PBEsol, and then, with r²SCAN, the best at each charge that the defect held. A relaxation stops, often at its first step in the second functional, once it is predicted to gain under 4 meV more in the first or 8 meV in the second, and that gain is counted. One that runs out of steps may have up to 50 meV left. The size correction (after Kumagai and Oba) uses a static permittivity of 11.0 to 11.5 by axis, from our DFT code's perturbation theory with r²SCAN. That functional gives this crystal a direct gap of only 0.36 eV, so the permittivity is a rough one, from a coarse k-mesh that avoids the points of high symmetry.", "The remaining notes are on the crystal's structure and ground state.", "r²SCAN puts Cu's and Ag's filled d levels too high, so such a compound's gap is typically 0.6 to 1.1 eV too narrow, and can close."], "caution": "Some of these results are doubtful; see the notes after them.", "values": {"host_band_gap_eV": 1.19, "stable_charges": [1, 0, -1], "transition_levels": [{"charges": "+1/0", "above_valence_band_eV": 0.43, "below_conduction_band_eV": 0.76}, {"charges": "0/-1", "above_valence_band_eV": 0.83, "below_conduction_band_eV": 0.36}], "formation_energy_with_fermi_level_at_valence_band_top_eV": {"+1": 1.65, "0": 2.08, "-1": 2.91, "-2": 4.15, "-3": 5.83}, "formation_energy_with_fermi_level_in_mid_gap_eV": 2.08, "growth_for_these_energies": {"favours_the_defect": "most", "chemical_potentials_from_elements_at_0_K_eV": {"S": -0.05, "In": -1.86}, "in_equilibrium_with": ["solid Cu₂InS₃ from Alexandria", "solid CuIn₅S₈ from the Materials Project"]}, "opposite_growth": {"chemical_potentials_from_elements_at_0_K_eV": {"S": -1.16, "In": -0.25}, "in_equilibrium_with": ["elemental Cu", "solid InS from the Materials Project"], "adds_to_formation_energy_eV": 2.72}, "unpaired_electrons": {"+1": 0, "0": 1, "-1": 0}, "capture_of_a_carrier": {"charge_before": 1, "captures": "electron", "zero_phonon_line_eV": 0.76, "relaxation_energy_eV": 0.17, "mean_phonon_energy_meV": 19, "huang_rhys_factor": 9.2, "classical_barrier_to_nonradiative_capture_eV": 0.51, "emission_peak_if_radiative_eV": 0.59, "emission_width_at_300_K_eV": 0.23}}, "structure": {"cell": {"a": 5.522, "c": 11.131}, "sites": [["Cu", "4a", 0, 0, 0], ["In", "4b", 0, 0, 0.5], ["S", "8d", 0.2217, 0.25, 0.125]], "relaxed_in": "r²SCAN", "starting_structure": "a measured one from the Crystallography Open Database"}, "ground_state": {"method": "r²SCAN", "program": "our DFT code", "energy_above_hull_meV_per_atom": 0, "magnetic_order": "none"}, "notes_on_the_results": {"notes": ["Aligned by the mean electrostatic potential, HSE06's valence-band top lies 0.69 eV below r²SCAN's, and its conduction-band bottom 0.13 eV above r²SCAN's, whose gap is 0.38 eV with the supercell's settings. Unless it is said below, a deep level stays put while those edges move, so its depth changes by that edge's shift.", "At a charge of +1, it has 2 S at 2.18 Å, where In had 4 S at 2.49 Å (of which 2 S are now 2.82 to 2.89 Å away), and lies 0.4 Å off the site. At a charge of 0, with one unpaired electron and 59% of the atoms' spin on two S and two Cu, it has 3 S at 2.23 to 2.55 Å, where In had 4 S at 2.49 Å (of which 1 S is now 3.17 Å away), and lies 0.7 Å off the site. At a charge of −1, it has 3 S at 2.29 to 2.61 Å, where In had 4 S at 2.49 Å (of which 1 S is now 3.30 Å away), and lies 0.9 Å off the site.", "At a charge of −3 it or the atoms near it can rearrange, but the best such structure that was found misses being stable by 0.53 eV where it comes nearest: it has 2 S at 2.39 to 2.50 Å and 2 In at 2.69 to 2.73 Å, where In had 4 S at 2.49 Å (of which 2 S are now 3.34 Å away), and lies 1.3 Å off the site.", "At a charge of +1 the defect can capture an electron from the conduction-band bottom, which frees 0.76 eV. The atoms then move, by 3.4 amu^½ Å in mass-weighted distance, and give 0.17 eV to phonons, so the emission peaks at 0.59 eV. Of that relaxation, 0.05 eV is the correction for the cell's size, mostly for the ions' polarisation beyond it. The motion and its forces are only those within the cell. By the forces that set off that motion, the phonons' mean energy is 19 meV, and so the Huang–Rhys factor is 9.2. That makes the band 0.13 eV wide at half its height in the cold, and 0.23 eV at 300 K. The two states' parabolas cross 0.51 eV up, which is the classical barrier to capture without light. Any error in HSE06's gap passes into these energies. Stiff modes rule the phonons' mean energy, so the Huang–Rhys factor is a lower bound. In our tests in GaN, this method's emission peaks were 0.15 to 0.9 eV too low.", "Not every starting structure settled in the search for a distortion that traps an electron at a charge of +1, so a lower state at a charge of 0 may have been missed.", "The size correction reaches 1.9 eV, so the energy at a charge of −3 is less sure. The level (+1/0) lies inside r²SCAN's own valence band, and would leave the gap if it moved with that edge to HSE06's. The depth of the level (0/−1) is nearly all the valence-band top's move to HSE06's and the size correction, so it may in truth be shallow. Only the nearest neighbours are listed, so longer bonds may be left out."]}, "run_times": {"this_property": ["Our DFT code, r²SCAN single point (8 atoms, 75 k-points): 6 s on 4 vCPUs (AMD EPYC).", "Our DFT code, HSE06 single point (8 atoms, 5×5×5 k-mesh): 32 s on 16 vCPUs (AMD EPYC).", "Our DFT code, r²SCAN single point with band energies (8 atoms, 147 k-points, bands at 4 k-points): 9 s on 4 vCPUs (AMD EPYC).", "Our DFT code, r²SCAN DFPT permittivity and Born charges with their ground state (8 atoms, 75 k-points): 8.7 min on 4 vCPUs (AMD EPYC).", "Our DFT code, r²SCAN DFPT Γ-point phonons with their ground state (8 atoms, 75 k-points): 4.8 min on 16 vCPUs (AMD EPYC).", "pydefect, finite-size charge corrections, 23 runs: 1 to 3 s each on 4 vCPUs, summing to 52 s.", "Its runs, timed or not, include those on the perfect crystal, and any on an element, but not those behind its hull of competing phases."]}}